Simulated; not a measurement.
{"formula": "ZnV2O4", "space_group": "Cm", "property": "refractive index and optical absorption", "method": {"name": "r²SCAN+U by independent particles, moved to HSE06's gap, without excitons, local fields, phonons or spin–orbit coupling", "program": "dft", "known_error": "We have no test on magnets, and in our tests on 54 other crystals with direct gaps over 1.2 eV, it missed the refractive index measured below the gap by 3% on average."}, "notes": ["The onsets share the error of HSE06's gap. In our tests on seven magnetic oxides of Ti or V, HSE06's gap was 0.9 to 2.2 eV wider than the measured one.", "The remaining notes are on the crystal's structure and ground state.", "In our tests on oxides, the gap in r²SCAN with a U missed measured ones by 0.5 eV on average, and was about as often too wide as too narrow.", "r²SCAN+U can choose the wrong magnetic order, or give one to a crystal that really has none.", "With a U, an order of the d orbitals can distort a crystal far more than it really does."], "caution": "Some of these results are doubtful; see the notes after them.", "structure": {"cell": {"a": 10.318, "b": 5.943, "c": 5.945, "beta": 124.68}, "sites": [["Zn", "2a", 0, 0, 0], ["Zn", "2a", 0.3756, 0, 0.1257], ["V", "2a", 0.376, 0, 0.6326], ["V", "2a", 0.7542, 0, 0.26], ["V", "4b", 0.1278, 0.2474, 0.6302], ["O", "2a", 0.13, 0, 0.8544], ["O", "2a", 0.1337, 0, 0.4024], ["O", "2a", 0.6232, 0, 0.8663], ["O", "2a", 0.6251, 0, 0.3994], ["O", "4b", 0.3646, 0.2336, 0.8563], ["O", "4b", 0.3857, 0.2376, 0.3961]], "relaxed_in": "r²SCAN+U (U = 1 eV on V)", "starting_structure": "a calculated one from the Materials Project"}, "values": {"refractive_index_at_long_wavelengths": 2.14, "electronic_permittivity": 4.6, "refractive_index_at_589_nm": 2.23, "refractive_index_at_589_nm_by_polarisation": {"at 56° from c": 2.17, "at 22° from a": 2.24, "along b": 2.3}, "birefringence_at_long_wavelengths": 0.092, "birefringence_at_589_nm": 0.129, "abbe_number": 13, "onset_of_direct_absorption_at_1_per_μm_eV": 2.97, "onset_above_band_gap_eV": 0.2, "onset_of_direct_absorption_at_10_per_μm_eV": 3.17, "direct_absorption_at_589_nm_per_μm": 0, "efficiency_of_an_ideal_solar_cell_0.5_μm_thick_by_direct_absorption_percent": 4.8}, "ground_state": {"method": "r²SCAN+U", "program": "dft", "energy_above_hull_meV_per_atom": 73, "magnetic_order": "antiferromagnetic"}, "notes_on_the_results": {"notes": ["Every transition is moved up by 1.57 eV, which makes the least direct gap 2.91 eV, as in HSE06. The band gap in HSE06 is 2.77 eV, and without phonons nothing is absorbed between the two.", "The transition across r²SCAN+U's least direct gap is forbidden or nearly so: its Kane energy 2|p|²/m is under 0.01 eV. No transition at that point up to 3.0 eV higher has a mean Kane energy of 1 eV.", "Some polarisation reaches 1 per μm at 2.93 eV, and at 3.01 eV all of them do, a spread of 0.09 eV. The first polarisation lies along b and the last nearly perpendicular to the ab plane, 90° apart.", "Up to 10 eV, the mean ε₂, smoothed, has peaks of 1.8 at 3.5 eV, 1.9 at 4.4 eV, 2.3 at 5.1 eV and 6.6 at 9.1 eV.", "Sunlight (AM1.5G) offers 3.4 mA/cm² above the band gap of 2.77 eV, of which a film 500 nm thick on a mirror, with no reflection at its front, absorbs 2.1 by direct transitions. With only the radiative loss of a perfect absorber with that gap, a film's efficiency would be 4.8%. That is as uncertain as the absorption near the edge.", "The shift exceeds the gap that it corrects, so the strength of the absorption near the edge is uncertain. Where that absorption is strong, the index is uncertain too, even at long wavelengths. In a magnet one shift for all transitions is crude, and those within an ion's own shell, which colour many such crystals, are missing.", "The remaining notes are on the crystal's structure and ground state.", "The crystal's structure is within 0.1 Å of space group R3m.", "The crystal's relaxation began in space group R3m with 14 atoms in the primitive cell, and didn't keep that symmetry.", "The crystal lies 73 meV per atom above another structure of this formula, one from the Materials Project in space group I4_1/a."]}, "run_times": {"this_property": ["HSE06 single point with band energies (28 atoms, 24 k-points, bands at 3 k-points, spin-polarised): 2.1 min on 16 vCPUs (AMD EPYC).", "r²SCAN+U single point with independent-particle optics, 2 runs (28 atoms, 200 k-points, spin-polarised): 3.1 min (1 k-point for the optics, 75 empty bands) and 55 min (111 empty bands) on 16 vCPUs (AMD EPYC).", "Together these used 16 vCPU-hours."]}}